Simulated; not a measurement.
{"formula": "Y15HfO24", "space_group": "C2", "property": "relaxed structure and formation energy", "method": {"name": "r²SCAN", "program": "dft", "known_error": "On oxides and halides in our tests, it missed measured formation enthalpies by 0.07 eV per atom and volumes by 1% on average. Its competing phases and elements may have used any of our builds. Put on one zero, their energies agreed within 0.13 meV per atom in nine of ten, but about one magnetic run in fifty ended in another state."}, "notes": ["A learned potential took the relaxation's first steps, and DFT finished it. No distortion of lower symmetry was looked for, except any that an order of spins or orbitals brings, so the crystal may be unstable against one.", "The values with spin–orbit coupling rest on a further run, with no atom moved and the spins started along c. All the others leave it out.", "The hull is built from a list of measured and predicted phases of these elements, in the same method. Most of those were relaxed by a learned potential and then loosely by DFT, which in a few left the potential's cell as it was.", "In our tests the cohesive energies of 22 transition metals missed by 0.4 eV per atom on average, and a compound carries its elements' errors in proportion.", "A label such as Y1 counts that element's sites, in the structure's order.", "The formation energy is relative to hcp Y (ferromagnetic in r²SCAN, unlike the real metal; the moments lower that metal by about 40 meV per Y atom), hcp Hf and O₂ molecules.", "Our list of phases has no other structure of this formula, so none was compared.", "Without a U, r²SCAN can turn an insulating oxide or halide with moments into a metal.", "r²SCAN can give a metal moments that are too large, or that the real one lacks, and can choose the wrong order."], "caution": "Some of these results are doubtful; see the notes after them.", "structure": {"cell": {"a": 14.941, "b": 10.574, "c": 10.577, "beta": 134.9}, "sites": [["Y", "2a", 0, 0.0028, 0], ["Y", "2a", 0, 0.5, 0], ["Y", "2b", 0, 0.5612, 0.5], ["Y", "4c", -0.0055, 0.2769, 0.2407], ["Y", "4c", 0.0016, 0.7821, 0.7501], ["Y", "4c", 0.2187, 0.0311, 0.4709], ["Y", "4c", 0.221, 0.5325, 0.9678], ["Y", "4c", 0.252, 0.7785, 0.7232], ["Y", "4c", 0.2497, 0.7807, 0.2205], ["Hf", "2b", 0, 0.0635, 0.5], ["O", "4c", 0.0911, 0.9183, 0.4909], ["O", "4c", 0.1019, 0.15, 0.2154], ["O", "4c", 0.1011, 0.4086, 0.7104], ["O", "4c", 0.0999, 0.6527, 0.9899], ["O", "4c", 0.1236, 0.1286, 0.7609], ["O", "4c", 0.1305, 0.6417, 0.4778], ["O", "4c", 0.129, 0.9186, 0.979], ["O", "4c", 0.1297, 0.4194, 0.2799], ["O", "4c", 0.1314, 0.1767, 0.5167], ["O", "4c", 0.1425, 0.3838, 0.0208], ["O", "4c", 0.1363, 0.6821, 0.7555], ["O", "4c", 0.1437, 0.8784, 0.268]], "relaxed_in": "r²SCAN", "before_relaxation": {"source": "a guess, made by putting other elements into another crystal's structure, and relaxing or resizing it with learned potentials", "space_group": "C2", "cell": {"a": 14.937, "b": 10.571, "c": 10.575, "beta": 134.92}, "sites": [["Y", "2a", 0, 0, 0], ["Y", "2a", 0, 0.4992, 0], ["Y", "2b", 0, 0.5615, 0.5], ["Y", "4c", 0.0002, 0.2803, 0.2504], ["Y", "4c", 0.0033, 0.7817, 0.7521], ["Y", "4c", 0.2183, 0.0321, 0.4689], ["Y", "4c", 0.2194, 0.5285, 0.9701], ["Y", "4c", 0.2491, 0.7814, 0.7181], ["Y", "4c", 0.2499, 0.7803, 0.2207], ["Hf", "2b", 0, 0.0636, 0.5], ["O", "4c", 0.0902, 0.919, 0.4893], ["O", "4c", 0.0993, 0.1512, 0.2094], ["O", "4c", 0.0991, 0.4082, 0.7088], ["O", "4c", 0.1007, 0.6513, 0.9909], ["O", "4c", 0.1222, 0.1296, 0.7624], ["O", "4c", 0.1292, 0.6434, 0.477], ["O", "4c", 0.1298, 0.9213, 0.9807], ["O", "4c", 0.1311, 0.4206, 0.2833], ["O", "4c", 0.1326, 0.1767, 0.5179], ["O", "4c", 0.1393, 0.3773, 0.0185], ["O", "4c", 0.1428, 0.6799, 0.7637], ["O", "4c", 0.1426, 0.8778, 0.2673]]}}, "values": {"formation_energy_eV_per_atom": -3.821, "energy_above_hull_meV_per_atom": 27, "cohesive_energy_eV_per_atom": 7.23, "band_gap_eV": 0.0, "states_at_fermi_level_per_eV_per_atom": 0.11, "unenhanced_sommerfeld_coefficient_mJ_per_K2_per_mol_of_atoms": 0.26, "density_g_per_cm3": 5.32, "volume_Å3_per_atom": 14.8, "magnetic_order": "ferromagnetic", "kind_of_order_is_decided_in_this_method": false, "net_moment_μB_per_formula_unit": 1.0, "formation_energy_with_spin_orbit_eV_per_atom": -3.82, "band_gap_with_spin_orbit_eV": 0.0, "states_at_fermi_level_with_spin_orbit_per_eV_per_atom": 0.11, "dimensions_of_bonding": 3, "is_polar": true, "nearest_neighbours_Å": {"Hf–O": 2.07, "Y–O": 2.23}, "neighbours": {"Y1, Y2, Y3, Y4, Y6, Y7, Y8 and Y9": "6 O at 2.23 to 2.40 Å", "Y5": "6 O at 2.24 to 2.35 Å [YO₆ octahedron, angles 78 to 102°]", "Hf": "6 O (2 at 2.07, 2 at 2.10 and 2 at 2.20 Å)", "O1, O5 and O9": "1 Hf at 2.07 to 2.20 Å and 3 Y at 2.26 to 2.38 Å", "O2, O7, O10 and O11": "4 Y at 2.23 to 2.33 Å", "O3, O4, O6, O8 and O12": "4 Y at 2.23 to 2.40 Å"}, "shortest_distances_of_other_pairs_Å": {"Y–Hf": 3.51, "Y–Y": 3.51}, "lowest_mixture_of_other_formulas": [{"formula": "Y2O3", "space_group": "Ia-3", "share_of_atoms": 0.877, "formation_energy_eV_per_atom": -3.871, "structure_is_from": "the Materials Project"}, {"formula": "Y4Hf3O12", "space_group": "P-1", "share_of_atoms": 0.115, "formation_energy_eV_per_atom": -3.875, "structure_is_from": "our own calculations"}, {"formula": "Hf6O", "space_group": "P-31c", "share_of_atoms": 0.008, "formation_energy_eV_per_atom": -0.865, "structure_is_by_analogy": true}], "energy_above_that_mixture_meV_per_atom": 27}, "notes_on_the_results": {"notes": ["The states at the Fermi level are averaged over about 0.1 eV. Its bands overlap so little that this average may be what gives it most of them, so they and the Sommerfeld coefficient are only rough.", "Through its 6 O, each Y shares edges with 5 to 6 Y and 0 to 1 Hf, and corners with 5 to 6 Y (Y–O–Y 113 to 127°) and 0 to 1 Hf. Through its 6 O, Hf shares edges with 6 Y, and corners with 6 Y.", "The relaxed crystal is itself among the listed phases, one built by analogy with a form of TmY₁₅O₂₄.", "The magnetic order is undecided, since no order with opposed spins was tried.", "It has no gap, as the valence and conduction bands overlap, by at least 0.09 eV.", "With spin–orbit coupling it has no gap, as the valence and conduction bands, of both spins together, overlap by at least 0.09 eV. Without it there is none, as they overlap by at least 0.09 eV. The two overlaps come from different k-points, so a change in them needn't all be the coupling's."]}, "run_times": {"relaxation_and_ground_state": ["The learned potential PET-MAD, first guess at the structure, which DFT may not use (40 atoms): 13 s on 4 vCPUs (AMD EPYC).", "r²SCAN single point, 6 runs (40 atoms): from 25 s (60 k-points, light settings) to 2.1 min (180 k-points, spin-polarised) on 16 vCPUs (AMD EPYC), summing to 6.4 min.", "r²SCAN relaxation, 2 runs (40 atoms, 4×4×4 k-mesh): 85 s (8 steps) and 2.4 min (spin-polarised, 6 steps) on 16 vCPUs (AMD EPYC).", "r²SCAN single point with band energies, 4 runs (40 atoms, 180 k-points, spin-polarised): from 2.9 min (bands at 32 k-points) to 5.5 min (bands at 144 k-points) on 16 vCPUs (AMD EPYC), summing to 15 min.", "r²SCAN single point with density of states (40 atoms, 32 k-points, 256-point k-mesh for the density of states, spin-polarised): 3.0 min on 16 vCPUs (AMD EPYC).", "r²SCAN+SOC single point with density of states (40 atoms, 32 k-points, 256-point k-mesh for the density of states): 36 min on 16 vCPUs (AMD EPYC).", "r²SCAN+SOC single point with band energies (40 atoms, 32 k-points, bands at 20 k-points): 15 min on 16 vCPUs (AMD EPYC).", "Together these used 21 vCPU-hours."]}}